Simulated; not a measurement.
{"formula": "C24H22N8O8Zn", "space_group": "P-1", "property": "relaxed structure and formation energy", "method": {"name": "r²SCAN+rVV10", "program": "dft", "known_error": "On molecular and organic crystals with hydrogen in our tests, none with a Hubbard U, it put 14 formation energies 0.1 eV per atom below their measured enthalpies, and made volumes 5% too small, on average. Its competing phases and elements may have used any of our builds. Put on one zero, their energies agreed within 0.13 meV per atom in nine of ten, but about one magnetic run in fifty ended in another state."}, "notes": ["The hull is built from a list of measured and predicted phases of these elements, in the same method. Most of those were relaxed by a learned potential and then loosely by DFT, which in a few left the potential's cell as it was.", "The formation energy leaves out zero-point energy, which matters with so much hydrogen, and in our tests those of compounds rich in N–H bonds lay 0.06 to 0.19 eV per atom below their measured enthalpies.", "The cohesive energy is relative to free atoms, and not to free molecules.", "An organic compound can lie far above the hull and still keep, since its bonds change only over high barriers.", "The groups are judged by their atoms' distances, and leave out bonds to metals.", "A label such as C1 counts that element's sites, in the structure's order.", "The formation energy is relative to hcp Zn, graphite, O₂ molecules, N₂ molecules and H₂ molecules.", "Our list of phases has no other structure of this formula, so none was compared.", "In a crystal of molecules, the gap in r²SCAN+rVV10 was typically 35 to 45% narrower than by G₀W₀ in our tests."], "values": {"formation_energy_eV_per_atom": -0.207, "energy_above_hull_meV_per_atom": 301, "cohesive_energy_eV_per_atom": 4.96, "band_gap_eV": 2.53, "gap_is_direct": true, "least_direct_gap_eV": 2.53, "density_g_per_cm3": 1.74, "volume_Å3_per_atom": 9.33, "magnetic_order": "none", "covalent_groups_of_non_metals_per_formula_unit": {"C12H9N3": 2, "NO3": 2, "H2O": 2}, "dimensions_of_bonding": 0, "is_polar": false, "nearest_neighbours_Å": {"O–H": 0.97, "N–H": 1.02, "C–H": 1.08, "O–N": 1.25, "C–N": 1.33, "C–C": 1.38, "Zn–N": 2.08}, "neighbours": {"Zn": "2 N at 2.08 Å and 4 O (2 at 2.12 and 2 at 2.19 Å) [ZnN₂O₄ octahedron, angles 80 to 100°]", "C1 and C2": "1 H at 1.08 Å, 1 N at 1.34 Å and 1 C at 1.38 Å (N–C–C 123°)", "C3, C4, C9, C10, C11 and C12": "1 H at 1.08 Å and 2 C at 1.38 to 1.41 Å (C–C–C 117 to 122°)", "C5": "3 C (2 at 1.40 and 1 at 1.45 Å)", "C6": "2 N at 1.33 and 1.36 Å and 1 C at 1.45 Å", "C7 and C8": "1 N at 1.37 Å and 2 C at 1.39 to 1.41 Å", "O1 and O4": "1 N at 1.25 Å", "O2": "2 H at 0.97 and 0.99 Å (106° apart) and 1 Zn at 2.12 Å", "O3": "1 N at 1.26 Å and 1 Zn at 2.19 Å (N–O–Zn 125°)", "N1": "2 C at 1.34 Å (118° apart) and 1 Zn at 2.08 Å", "N2": "1 H at 1.02 Å and 2 C at 1.36 and 1.37 Å (C–N–C 108°)", "N3": "2 C at 1.33 and 1.37 Å (105° apart)", "N4": "3 O (2 at 1.25 and 1 at 1.26 Å)", "H1, H2, H3, H4, H8, H9, H10 and H11": "1 C at 1.08 Å", "H5": "1 O at 0.99 Å, facing 1 N at 1.78 Å (O–H···N 171°)", "H6": "1 N at 1.02 Å, facing 1 O at 1.83 Å (N–H···O 167°)", "H7": "1 O at 0.97 Å, facing 1 O at 1.82 Å (O–H···O 158°)"}, "lowest_mixture_of_other_formulas": [{"formula": "NH4CH2O2N", "space_group": "Ibam", "share_of_atoms": 0.611, "formation_energy_eV_per_atom": -0.731, "structure_is_from": "the Materials Project"}, {"formula": "C", "share_of_atoms": 0.318}, {"formula": "C3H6N6", "space_group": "P2_1/c", "share_of_atoms": 0.04, "formation_energy_eV_per_atom": -0.23}, {"formula": "ZnO", "space_group": "P6_3mc", "share_of_atoms": 0.032, "formation_energy_eV_per_atom": -1.665, "structure_is_from": "the Materials Project"}], "energy_above_that_mixture_meV_per_atom": 301}, "structure": {"cell": {"a": 7.269, "b": 8.647, "c": 9.72, "alpha": 96.5, "beta": 103.41, "gamma": 93.52}, "sites": [["Zn", "1a", 0, 0, 0], ["C", "2i", 0.0657, 0.8746, 0.2828], ["C", "2i", 0.1003, 0.6956, 0.0992], ["C", "2i", 0.1172, 0.7718, 0.3812], ["C", "2i", 0.1539, 0.5858, 0.1898], ["C", "2i", 0.1635, 0.6233, 0.3351], ["C", "2i", 0.2222, 0.511, 0.4332], ["C", "2i", 0.3066, 0.4162, 0.6373], ["C", "2i", 0.3141, 0.304, 0.5214], ["C", "2i", 0.3535, 0.3854, 0.7781], ["C", "2i", 0.3693, 0.1558, 0.5457], ["C", "2i", 0.408, 0.2376, 0.8001], ["C", "2i", 0.4159, 0.1249, 0.6858], ["O", "2i", 0.131, 0.7987, 0.7398], ["O", "2i", 0.1952, 0.1738, 0.1385], ["O", "2i", 0.263, 0.9398, 0.9428], ["O", "2i", 0.4227, 0.7749, 0.8443], ["N", "2i", 0.0578, 0.8383, 0.1439], ["N", "2i", 0.2466, 0.5453, 0.577], ["N", "2i", 0.2612, 0.3665, 0.3958], ["N", "2i", 0.2728, 0.8381, 0.8421], ["H", "2i", 0.0294, 0.9908, 0.3146], ["H", "2i", 0.0911, 0.6698, -0.014], ["H", "2i", 0.1207, 0.8089, 0.4921], ["H", "2i", 0.1917, 0.4734, 0.1492], ["H", "2i", 0.2062, 0.2392, 0.2314], ["H", "2i", 0.2197, 0.6462, 0.6319], ["H", "2i", 0.3239, 0.1699, 0.1264], ["H", "2i", 0.3492, 0.4731, 0.866], ["H", "2i", 0.3755, 0.0693, 0.4576], ["H", "2i", 0.4471, 0.2075, 0.9076], ["H", "2i", 0.4625, 0.0118, 0.7091]], "relaxed_in": "r²SCAN+rVV10", "before_relaxation": {"source": "a measured one from the Crystallography Open Database", "space_group": "P-1", "cell": {"a": 7.426, "b": 8.957, "c": 9.773, "alpha": 97.17, "beta": 105.17, "gamma": 90.86}, "sites": [["Zn", "1a", 0, 0, 0], ["C", "2i", 0.0686, 0.8709, 0.2806], ["C", "2i", 0.1055, 0.6987, 0.0979], ["C", "2i", 0.1192, 0.7692, 0.3774], ["C", "2i", 0.1585, 0.5911, 0.1878], ["C", "2i", 0.1665, 0.6258, 0.3319], ["C", "2i", 0.2245, 0.514, 0.4301], ["C", "2i", 0.3048, 0.4188, 0.6325], ["C", "2i", 0.3114, 0.3113, 0.5184], ["C", "2i", 0.3502, 0.3879, 0.7742], ["C", "2i", 0.3644, 0.1655, 0.5426], ["C", "2i", 0.4014, 0.2434, 0.7947], ["C", "2i", 0.4085, 0.1353, 0.6815], ["O", "2i", 0.1232, 0.7984, 0.7401], ["O", "2i", 0.2001, 0.158, 0.1428], ["O", "2i", 0.2547, 0.9374, 0.9385], ["O", "2i", 0.4167, 0.7905, 0.8312], ["N", "2i", 0.0623, 0.8381, 0.142], ["N", "2i", 0.2484, 0.5467, 0.5732], ["N", "2i", 0.2595, 0.3732, 0.3913], ["N", "2i", 0.2655, 0.8418, 0.8365], ["H", "2i", 0.0373, 0.9665, 0.3132], ["H", "2i", 0.0992, 0.6732, 0.0015], ["H", "2i", 0.1216, 0.7967, 0.4728], ["H", "2i", 0.1886, 0.4962, 0.1524], ["H", "2i", 0.203, 0.213, 0.21], ["H", "2i", 0.2314, 0.6318, 0.6183], ["H", "2i", 0.3019, 0.1477, 0.1257], ["H", "2i", 0.346, 0.4606, 0.8499], ["H", "2i", 0.3694, 0.0921, 0.4677], ["H", "2i", 0.4321, 0.2175, 0.887], ["H", "2i", 0.4444, 0.0393, 0.7004]]}}, "measured": ["Measured at an unlisted temperature: a = 7.426 Å, b = 8.957 Å, c = 9.773 Å, α = 97.17°, β = 105.17° and γ = 90.86° (Li et al., Crystal Growth & Design, 2007; COD 4504233). The relaxed volume is 5.4% smaller. In the measured cell, the relaxed fractional coordinates put every atom but H within 0.20 Å of its measured place, and every H within 0.30 Å. A measured place of H is often rough, above all where it was found with X-rays, which hardly see H and put it too near the atom that it is bonded to."], "notes_on_the_results": {"notes": ["DFT reaches this structure both by itself and after a learned potential has taken the relaxation's first steps. No distortion of lower symmetry was looked for, except any that an order of spins or orbitals brings, so the crystal may be unstable against one.", "Its volume ends 5% smaller than in the measured structure from which it began. The calculation leaves out thermal and zero-point expansion.", "Through its 4 O, Zn shares corners with 2 N. Through its 3 O, N4 shares a corner with 1 Zn. That count leaves out C.", "The strongest bonds, judged by their lengths, form separate ZnC₂₄O₈N₈H₂₂ groups, and the shortest contact between those is N–H at 1.78 Å. Between atoms other than H it is O–O at 2.75 Å.", "No moments survive from a start with parallel spins.", "The band gap is direct, at the zone-boundary point k = (0.5, 0, −0.5). The valence bands are as high at the zone-boundary point k = (0.5, 0, 0), to within 0.01 eV. Here k is in the reciprocal axes of the conventional cell."]}, "run_times": {"relaxation_and_ground_state": ["The learned potential PET-MAD, first guess at the structure, which DFT may not use (63 atoms): 39 s on 4 vCPUs (AMD EPYC).", "r²SCAN+rVV10 single point, 2 runs (63 atoms, 18 k-points, spin-polarised): 14 to 15 s each on 16 vCPUs (AMD EPYC).", "r²SCAN+rVV10 relaxation, 5 runs (63 atoms): from 11 s (18 k-points, 2 steps) to 42 s (18 k-points, 15 steps) on 16 vCPUs, summing to 2.3 min.", "r²SCAN+rVV10 single point with band energies, 2 runs (63 atoms, 18 k-points): 17 s (bands at 29 k-points) and 32 s (bands at 81 k-points) on 16 vCPUs.", "Together these used 60 vCPU-minutes."]}}